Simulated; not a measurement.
{"formula": "Ca3UZr2N6", "space_group": "C2/m", "property": "plasma frequency and Fermi velocity", "method": {"name": "r²SCAN", "program": "The DFT code and BoltzTraP2 26.3.1", "known_error": "In our tests on 28 metals, its plasma frequencies missed the measured ones by 13% in the median and were mostly too high, most of all in the magnets Fe and FeSn, at 1.7 and 2.6 times the measured."}, "notes": ["BoltzTraP2 interpolated the bands from 366 irreducible k-points. The sums over the Fermi surface are at 300 K, without spin–orbit coupling. The plasma frequency is Drude's, unscreened. All electrons are taken to have one mean free path λ, which isn't calculated. Correlations that make electrons heavier are left out.", "In reality an actinide's 5f bands are much changed by spin–orbit coupling and by correlation, which are left out, so these figures are only a rough guide wherever those bands reach the Fermi level.", "These are the figures of the magnetic order that is given, and can change much with that order.", "The remaining notes are on the crystal's structure and ground state.", "A partly filled 5f shell has several states in r²SCAN, and a calculation can end in one that is up to 0.1 eV per atom above the lowest, with another gap and another ranking of the magnetic orders. In our tests, r²SCAN's volumes for metals with moments on uranium ran from 4% too small to 7% too large. In our tests against measurement, r²SCAN bound U₂N₃ too strongly, by 0.12 to 0.15 eV per atom, though it had UN's formation energy right.", "DFT can miss strong correlation in the 5f bands of uranium, so the real states at the Fermi level may be quite different.", "r²SCAN can give a metal moments that are too large, or that the real one lacks, and can choose the wrong order."], "caution": "The crystal's structure or ground state is in some doubt; see the notes after the results.", "values": {"plasma_frequency_eV": 2.52, "rms_fermi_velocity_1e5_m_per_s": 3.62, "resistivity_times_mean_free_path_1e-16_ohm_m2": 29.2, "lowest_plasma_frequency_eV": 2.13, "highest_plasma_frequency_eV": 3.08, "resistivity_times_mean_free_path_along_best_axis_1e-16_ohm_m2": 21.7, "resistivity_times_mean_free_path_along_worst_axis_1e-16_ohm_m2": 37.8, "spin_polarisation_of_current_percent": -5}, "structure": {"cell": {"a": 5.829, "b": 10.093, "c": 5.937, "beta": 109.1}, "sites": [["Ca", "2a", 0, 0, 0], ["Ca", "4g", 0, 0.3312, 0], ["U", "2d", 0, 0.5, 0.5], ["Zr", "4h", 0, 0.1664, 0.5], ["N", "4i", 0.239, 0, 0.7134], ["N", "8j", 0.2374, 0.3338, 0.7146]], "relaxed_in": "r²SCAN", "starting_structure": "a calculated one from the Alexandria database"}, "ground_state": {"method": "r²SCAN", "program": "dft", "energy_above_hull_meV_per_atom": 0, "magnetic_order": "ferromagnetic", "kind_of_order_is_decided_in_this_method": false}, "notes_on_the_results": {"notes": ["The plasma frequency is 3.08 eV at 19° from the normal to the ab plane, 2.26 at 19° from a and 2.13 along b, with a root mean square of 2.52.", "The resistivity times λ is 21.7 × 10⁻¹⁶ Ω m² at 11° from [101], 33.0 at 12° from [10−1] and 37.8 along b, with a harmonic mean of 29.2.", "The mean plasma frequency is 1.74 eV for the majority spin and 1.83 eV for the minority spin, which add in squares. In these sums the two spins have 0.13 and 0.13 states per eV and atom, with root-mean-square velocities of 3.54 and 3.69 × 10⁵ m/s. With one relaxation time, the current's spin polarisation is 5%, in favour of the minority spin.", "The remaining notes are on the crystal's structure and ground state.", "The ground state's moments on uranium are the spins alone, without the orbital moments that spin–orbit coupling brings. The real moments on uranium, and their order, may be quite different, and in many such metals they vanish.", "The magnetic order is undecided, since the lowest states are too close to rank with confidence."]}, "run_times": {"this_property": ["r²SCAN single point with band energies, 3 runs (12 atoms, 720 k-points, spin-polarised): from 26 s (bands at 320 k-points) to 61 s (bands at 366 k-points) on 16 vCPUs (AMD EPYC), summing to 2.0 min.", "BoltzTraP2, band interpolation and Boltzmann transport, 2 runs (12 atoms, 6 bands): 3 s (150 irreducible k-points) and 4 s (366 irreducible k-points) on 4 vCPUs (Intel Xeon).", "Together these used 32 vCPU-minutes."]}}